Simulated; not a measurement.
{"formula": "GaSe2", "space_group": "Pm", "property": "band gap", "method": {"name": "HSE06, without phonons or spin–orbit coupling, but for the values that name the coupling", "program": "dft", "known_error": "In our tests on 27 semiconductors to which it gave under 1 eV, HSE06 missed the measured gap by 0.2 eV on average."}, "notes": ["HSE06's band edges were sought on its k-mesh, at points where the ground state's bands lie at or near their edges, and where its own levels pointed to a narrower gap. So a place that symmetry doesn't fix is usually taken from those bands, and is only rough.", "Coordinates of k are in the reciprocal axes of the conventional cell."], "values": {"band_gap_eV": 0.8, "gap_type": "indirect", "valence_top_at": "zone-boundary point k = (0, 0, 0.5)", "conduction_bottom_at": "near k = (0.16, 0, 0.18)", "least_direct_gap_eV": 0.88, "least_direct_gap_at": "near k = (0.16, 0, 0.2)", "band_gap_with_spin_orbit_eV": 0.81}, "structure": {"cell": {"a": 5.867, "b": 3.723, "c": 7.082, "beta": 102.98}, "sites": [["Ga", "1a", 0, 0, 0], ["Ga", "1b", 0.2765, 0.5, 0.7404], ["Se", "1a", 0.2922, 0, 0.4964], ["Se", "1a", 0.4132, 0, 0.9957], ["Se", "1a", 0.9043, 0, 0.3063], ["Se", "1b", 0.8606, 0.5, 0.7764]], "relaxed_in": "r²SCAN+rVV10", "starting_structure": "a calculated one from the Alexandria database"}, "ground_state": {"method": "r²SCAN+rVV10", "program": "dft", "energy_above_hull_meV_per_atom": 105, "band_gap_eV": 0.31, "magnetic_order": "none"}, "notes_on_the_results": {"notes": ["The gap with spin–orbit coupling is HSE06's, plus the 0.01 eV that the coupling adds to the gap in r²SCAN on this structure.", "The remaining notes are on the crystal's structure and ground state.", "The crystal's relaxation began in space group P1 with 6 atoms in the primitive cell, and ended within 0.03 Å of the higher symmetry of space group Pm."]}, "run_times": {"this_property": ["HSE06 single point with band energies (6 atoms, 105 k-points, bands at 10 k-points): 25 s on 16 vCPUs (AMD EPYC).", "r²SCAN single point, 2 runs (6 atoms): 7 s (60 k-points) and 24 s (280 k-points) on 4 vCPUs (AMD EPYC).", "r²SCAN single point with band energies (6 atoms, 168 k-points, bands at 428 k-points): 16 s on 16 vCPUs (AMD EPYC).", "r²SCAN single point with band energies, 2 runs (6 atoms, 168 k-points): 17 s (bands at 60 k-points) and 24 s (bands at 30 k-points) on 4 vCPUs (AMD EPYC).", "r²SCAN+SOC single point with band energies (6 atoms, 105 k-points, with a search for the band edges over many further k-points): 27 s on 16 vCPUs (AMD EPYC).", "Together these used 23 vCPU-minutes.", "Of these, the runs added for a study of the band edges with spin–orbit coupling (methods run: r²SCAN, r²SCAN+SOC) used 16 vCPU-minutes.", "A calculation may also rest on runs that weren't added for it."]}}